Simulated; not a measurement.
{"series": "Loss of NEtMe from Mo(NEtMe)ₙ as a radical, in the gas", "what_changes": "the number of ligands, n", "about": "These values are gathered from the members' own records, and the series may have further members that aren't given here. A pair of members is compared in the methods that have both. The methods disagree on it if two put it in opposite orders, each by more than any stated margin, and it's otherwise too close to tell if one is within that margin. Signs are counted likewise. A percentage is null where the mean size is within the margin. Agreement between methods doesn't show that they're right.", "quantities": [{"quantity": "the reaction's enthalpy at 298 K, in kJ/mol", "methods_and_checks": ["Single points, in Gaussian bases, on PBE0-D3(BJ) structures, with shared vibrational and spin–orbit terms. CCSD(T) is in a triple-zeta basis, with MP2's correction to quadruple zeta. A member may never have been made. The check that follows covers only the members that are marked as within it. On 30 measured transition metals' bond enthalpies (nearly all to F, Cl or methyl, and none of them to Zr or Hf), ωB97M-V is off by a mean of 18 kJ/mol (4.8%), and passes the marks that were set beforehand."], "members": [{"member": "Mo(NEtMe)6", "note": "Without the double hybrid the functionals' values of the reaction energy still span 46 kJ/mol, and no CCSD(T) decides between them.", "ωB97M-V": 108.9, "PBE0-D3(BJ)": 118.3, "r²SCAN-D4": 155.2, "ωB97M(2)": 183.8}, {"member": "Mo(NEtMe)5", "ωB97M-V": 108.8, "PBE0-D3(BJ)": 113.9, "r²SCAN-D4": 133.6, "ωB97M(2)": 131.1}, {"member": "Mo(NEtMe)4", "ωB97M-V": 275.5, "PBE0-D3(BJ)": 259.0, "r²SCAN-D4": 254.6, "ωB97M(2)": 302.8}], "agreement": {"margin": 4.0, "all methods": {"on_each_member's_sign": {"agree": 3, "disagree": 0}, "on_each_pair's_order": {"agree": 2, "disagree": 0, "too_close_to_tell": 1}}, "PBE0-D3(BJ) against ωB97M-V": {"on_each_member's_sign": {"agree": 3, "disagree": 0}, "on_each_pair's_order": {"agree": 2, "disagree": 0, "too_close_to_tell": 1}, "mean_difference": -0.667, "mean_absolute_difference_as_percent_of_the_mean_size": 6.3, "mean_absolute_difference_in_changes_between_members_as_percent_of_their_mean_size": 15.5}, "r²SCAN-D4 against ωB97M-V": {"on_each_member's_sign": {"agree": 3, "disagree": 0}, "on_each_pair's_order": {"agree": 2, "disagree": 0, "too_close_to_tell": 1}, "mean_difference": 16.7, "mean_absolute_difference_as_percent_of_the_mean_size": 18.7, "mean_absolute_difference_in_changes_between_members_as_percent_of_their_mean_size": 40.3}, "ωB97M(2) against ωB97M-V": {"on_each_member's_sign": {"agree": 3, "disagree": 0}, "on_each_pair's_order": {"agree": 2, "disagree": 0, "too_close_to_tell": 1}, "mean_difference": 41.5, "mean_absolute_difference_as_percent_of_the_mean_size": 25.2, "mean_absolute_difference_in_changes_between_members_as_percent_of_their_mean_size": 31.6}}}, {"quantity": "the length of the bond that breaks, in Å", "methods_and_checks": ["Relaxed in PBE0-D3(BJ), in the DFT code. On 33 measured gas-phase bond lengths, PBE0-D3(BJ) is off by a mean of 0.009 Å (0.5%), and passes the marks that were set beforehand."], "members": [{"member": "Mo(NEtMe)6", "PBE0-D3(BJ)": 2.039}, {"member": "Mo(NEtMe)5", "PBE0-D3(BJ)": 2.117}, {"member": "Mo(NEtMe)4", "PBE0-D3(BJ)": 1.934}]}]}